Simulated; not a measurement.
{"material": "A free film of antipolar orthorhombic (Pbca) ZrO2 with (210) faces, 8 layers of cations thick, at its crystal's own lattice, with 3 × (H2O taken up) on each face of the cell", "series": ["A free film of antipolar orthorhombic (Pbca) ZrO2 with (210) faces, 8 layers of cations thick, at its crystal's own lattice, with both faces ended alike. What changes is the ending.", "A free film of a compound in the phase antipolar orthorhombic (Pbca) with (210) faces, 8 layers of cations thick, at its crystal's own lattice, with 3 × (H2O taken up) on each face of the cell. What changes is the compound.", "A free film of antipolar orthorhombic (Pbca) ZrO2 with (210) faces, 8 layers of cations thick, at its crystal's own lattice, with n × (H2O taken up) on each face of the cell. What changes is the number n."], "method": "Plane-wave PAW DFT in VASP 6.6.1, with static nuclei and a 600 eV cutoff, on a neutral periodic film of Zr32O70H12 with 14 Å of vacuum and a dipole correction. It was cut from the crystal's r²SCAN+rVV10 structure (indexed on a cell of 10.068, 5.263 and 5.085 Å at 90.0°, 90.0° and 90.0°), with a face of 5.085 × 14.566 Å at 90.0°. Energies are on a 2×1 k-mesh that is shifted off Γ. Levels are on a 2×2 one with Γ, which can miss a band's edge, and so are HSE06's energies, as differences from r²SCAN+rVV10's. One-shot HSE06 is HSE06's energy and levels on r²SCAN+rVV10's orbitals, without self-consistency. There is no vibrational energy, substrate or electrode. The learned potential PET-MAD, with an electrostatic term of ours, relaxed 699 arrangements of a face on 1 cut of the crystal, with the inside held, and then 48 whole films. It also relaxed 1 start made from the forms that like films take at another thickness or strain, in a smaller cell or in a like compound. With steps from PET-MAD, r²SCAN+rVV10 relaxed 4 structures, and this is the lowest that keeps the phase. The others ended +0.04, +0.06 and +0.08 eV from it. No larger cell was searched, and no other phase unless this film or a like one fell into it. Every atom was free, with no symmetry. The other functionals' values are single points on that structure and on its crystal's. By our own marks, a film keeps its phase if at most a twentieth of its middle layers' bonds break, as few are new, and as vectors they lie within 0.35 Å of the crystal's on average. A bond that moves by over 1.2 Å counts as broken.", "known_errors": ["r²SCAN+rVV10's adsorption energies of water, with no vibrations, against 10 heats measured on oxides' powders: 39% off on average (our mark is 25%), and 10 are too large in size; the changes between them are 59% off (mark 50%), and 26 of 33 go the right way. This missed our marks.", "r²SCAN+rVV10's adsorption energies of water and ammonia, with no vibrations, against 6 from thermal desorption off single faces of TiO2 and MgO: 24% off on average (our mark is 25%), and 5 are too large in size; the changes between them are 40% off (mark 50%), and 6 of 6 go the right way. This met our marks.", "r²SCAN+rVV10's surface energies with water, against 7 measured on powders: 62% off on average (our mark is 25%), and 0 are too large in size; the changes between them are 92% off (mark 50%), and 13 of 17 go the right way. This missed our marks.", "The crystals' ionisation energies in HSE06, one-shot or self-consistent, against 9 from photoemission on oxides and GaN: 7% off on average (our mark is 10%), and 3 are too large in size; the changes between them are 71% off (mark 50%), and 24 of 27 go the right way. This missed our marks.", "A search with twice the effort, from another seed, found a lower form, by over 0.02 J/m², in 3 of 34 films with an ending or moved ions that keep their phase. The largest gain was 0.09 J/m², or 8% of their mean surface energy.", "The records give the forms so found, but a film with no such start may have missed as much.", "With hydrogen on the faces, the levels depend on which of several nearly tied arrangements is lowest. In 33 of our first 94 watered films with several forms, those within 0.1 eV of each other differed by over 0.5 eV in the vacuum's step, and by up to 1.9 eV, or 30% of an ionisation energy.", "In PBEsol, Quantum ESPRESSO's energies for each area differ from VASP's by 1.1% on average, in 82 of our bare films.", "On average over the 319 of our bare ZrO2 films that had both, one-shot HSE06 differs from self-consistent HSE06 by 0.2% in the energy for each area, +0.05 eV (+0.6%) in the ionisation energy and +0.12 eV (+2.4%) in the gap."], "thickness_at_the_crystal's_density_nm": 1.46, "r²SCAN+rVV10_phase": "Of the 156 bonds that its middle has as cut, it has broken 0, and it has made 0 new. As vectors they lie 0.05 Å from the crystal's. The coordination there is 6.8. So it keeps its phase.", "energies": {"about": "The film's energy over that of its crystal and the gases, for the area of its two faces, so it's their mean. The cell takes up 6 H2O, as free molecules at 0 K.", "surface_energy_J_per_m2": {"r²SCAN+rVV10": 0.629, "r²SCAN": 0.472, "PBEsol": 0.437, "LDA": 0.434, "one-shot HSE06": 0.43, "spread_as_percent_of_the_main_value": 32}, "the_compound's_usual_phase": "monoclinic (P2₁/c)", "the_film's_energy_over_that_phase's_crystal_and_the_gases_meV_per_cation": {"r²SCAN+rVV10": 202.9, "r²SCAN": 176.2, "PBEsol": 167.4, "LDA": 151.7, "one-shot HSE06": 178.9}, "its_own_crystal's_part_of_that_meV_per_cation": {"r²SCAN+rVV10": 21.0, "r²SCAN": 39.8, "PBEsol": 41.0, "LDA": 26.4, "one-shot HSE06": 54.5}, "coverage": "4.05 × (H2O taken up) per nm²", "energy_of_the_change_from_the_bare_film_eV": {"for": "each (H2O taken up)", "r²SCAN+rVV10": -1.914, "r²SCAN": -1.791, "PBEsol": -1.643, "LDA": -1.956, "one-shot HSE06": -1.658, "methods_agree_on_the_sign": "yes"}}, "r²SCAN+rVV10_stress": {"about": "The film's stress beyond its crystal's, as the mean of its two faces. It's positive where a face would shrink, and x is along the cell's first axis.", "surface_stress_N_per_m": {"xx": -1.12, "yy": 0.5, "xy": 0.0}}, "levels_eV": {"the_top's_vacuum_over_the_bottom's": {"r²SCAN+rVV10": -0.01, "r²SCAN": -0.01, "PBEsol": -0.01, "LDA": -0.01}, "about_the_edges": "Against the vacuum beside each face. The film's own edges are its last filled and first empty levels, wherever in the film they lie. The crystal's edges are those of the bulk, placed by the mean potential at the middle layers' cations, so they leave out surface states and confinement.", "the_film's_own_edges": {"r²SCAN+rVV10": {"top": {"ionisation_energy": 6.3, "electron_affinity": 2.2}, "bottom": {"ionisation_energy": 6.31, "electron_affinity": 2.2}, "gap": 4.1}, "one-shot HSE06": {"top": {"ionisation_energy": 7.06, "electron_affinity": 1.73}, "bottom": {"ionisation_energy": 7.07, "electron_affinity": 1.74}, "gap": 5.33}}, "the_crystal's_edges": {"r²SCAN+rVV10": {"top": {"ionisation_energy": 6.6, "electron_affinity": 2.25}, "bottom": {"ionisation_energy": 6.61, "electron_affinity": 2.25}, "gap": 4.36}, "one-shot HSE06": {"top": {"ionisation_energy": 7.35, "electron_affinity": 1.78}, "bottom": {"ionisation_energy": 7.36, "electron_affinity": 1.79}, "gap": 5.57}}, "change_in_the_crystal's_ionisation_energy_from_the_bare_film_as_the_faces'_mean": {"r²SCAN+rVV10": 0.35, "one-shot HSE06": 0.35, "methods_agree_on_the_sign": "yes"}}, "r²SCAN+rVV10_structure": {"about": "Coordinations are Hoppe's effective ones, with their weighted bond lengths. An anion's charge is Bader's, with its hydrogens'. A face's anions are those down to 1.2 Å under its outer layer of cations.", "space_group_within_0.05_A": "P2_1", "its_cut_leaves_two_like_faces": true, "the_crystal": {"coordination": 6.8, "bond_A": 2.151, "bader_charge_e": 2.68, "anions": ["8 O on 3 cations at 2.12 Å, -1.34 e", "8 O on 4 cations at 2.19 Å, -1.35 e"]}, "layers_of_cations_from_the_top": {"coordination": [5.9, 6.8, 6.8, 6.8, 6.8, 6.8, 6.8, 5.9], "bond_A": [2.105, 2.149, 2.147, 2.151, 2.151, 2.147, 2.149, 2.105], "bader_charge_e": [2.66, 2.69, 2.68, 2.68, 2.68, 2.68, 2.69, 2.66]}, "spacings_between_them_A": [1.53, 2.09, 1.562, 2.077, 1.562, 2.09, 1.53], "their_changes_from_the_crystal's_percent": [-2.6, 1.1, -0.5, 0.5, -0.5, 1.1, -2.6], "each_face's_anions_and_any_foreign_ones_inside": {"top": ["7 O on 3 cations at 2.11 Å, -1.32 e", "3 OH on 1 cation at 1.99 Å, -0.67 e", "2 OH on 2 cations at 2.20 Å, -0.70 e", "1 OH on 3 cations at 2.30 Å, -0.70 e"], "bottom": ["7 O on 3 cations at 2.11 Å, -1.32 e", "3 OH on 1 cation at 1.99 Å, -0.67 e", "2 OH on 2 cations at 2.20 Å, -0.70 e", "1 OH on 3 cations at 2.30 Å, -0.70 e"]}, "cell_A": [[5.085, 0.0, 0.0], [0.0, 14.566, 0.0], [0.0, 0.0, 32.1]], "fractional_positions": {"H": "0.7042 0.2313 0.7822; 0.8759 0.7215 0.7815; 0.7954 0.0716 0.7627; 0.2998 0.0590 0.7300; 0.3648 0.8527 0.7293; 0.1200 0.5853 0.7280; 0.6185 0.5201 0.2720; 0.8644 0.2530 0.2706; 0.8001 0.0463 0.2699; 0.2936 0.0337 0.2372; 0.3779 0.3849 0.2185; 0.2038 0.8742 0.2178", "O": "0.7164 0.1986 0.7564; 0.8513 0.6963 0.7542; 0.8327 0.0094 0.7533; 0.4969 0.8458 0.7079; 0.1088 0.5423 0.7051; 0.3620 0.0343 0.7039; 0.9906 0.3524 0.7024; 0.5036 0.3644 0.7002; 0.9882 0.8591 0.6968; 0.6084 0.6047 0.6819; 0.8827 0.1117 0.6784; 0.3787 0.2119 0.6667; 0.1262 0.7098 0.6651; 0.5032 0.9694 0.6378; 0.6161 0.7751 0.6371; 0.0047 0.9674 0.6361; 0.0033 0.4693 0.6358; 0.5015 0.4634 0.6354; 0.8817 0.2755 0.6347; 0.5014 0.1142 0.5918; 0.9978 0.6141 0.5915; 0.1209 0.8057 0.5908; 0.3729 0.3049 0.5901; 0.4979 0.6208 0.5896; 0.0026 0.1205 0.5885; 0.6224 0.8708 0.5629; 0.8717 0.3708 0.5610; 0.1269 0.9737 0.5512; 0.3713 0.4749 0.5510; 0.5018 0.7237 0.5249; 0.9970 0.2237 0.5240; 0.6288 0.0393 0.5235; 0.8695 0.5402 0.5228; 0.0010 0.7303 0.5222; 0.4961 0.2291 0.5215; 0.9961 0.8765 0.4784; 0.5010 0.3753 0.4777; 0.3694 0.5654 0.4772; 0.1287 0.0662 0.4764; 0.4970 0.8819 0.4759; 0.0018 0.3819 0.4750; 0.8711 0.6307 0.4489; 0.6267 0.1319 0.4487; 0.3716 0.7348 0.4390; 0.1224 0.2348 0.4369; 0.5024 0.9851 0.4114; 0.9977 0.4848 0.4103; 0.8728 0.8007 0.4098; 0.6208 0.2999 0.4091; 0.4976 0.4915 0.4085; 0.0012 0.9914 0.4081; 0.3815 0.8301 0.3652; 0.0013 0.6422 0.3645; 0.5031 0.6363 0.3642; 0.5045 0.1383 0.3638; 0.1157 0.3305 0.3628; 0.0029 0.1363 0.3621; 0.6257 0.3958 0.3349; 0.8784 0.8937 0.3332; 0.3822 0.9939 0.3215; 0.1080 0.5009 0.3181; 0.4877 0.2465 0.3030; 0.0033 0.7412 0.2998; 0.4903 0.7532 0.2976; 0.8613 0.0713 0.2960; 0.6083 0.5632 0.2948; 0.9964 0.2599 0.2920; 0.3301 0.0961 0.2465; 0.3519 0.4098 0.2457; 0.2165 0.9071 0.2435", "Zr": "0.7396 0.2410 0.6969; 0.7777 0.7330 0.6956; 0.7618 0.9773 0.6951; 0.7564 0.4670 0.6874; 0.2465 0.3445 0.6499; 0.2525 0.8500 0.6476; 0.2425 0.0888 0.6436; 0.2612 0.5877 0.6433; 0.7530 0.9957 0.5842; 0.7467 0.4949 0.5816; 0.7509 0.7374 0.5793; 0.7459 0.2356 0.5787; 0.2455 0.6094 0.5346; 0.2526 0.1074 0.5340; 0.2480 0.3480 0.5305; 0.2519 0.8494 0.5301; 0.7518 0.2562 0.4698; 0.7480 0.7575 0.4694; 0.7525 0.9983 0.4659; 0.7454 0.4962 0.4653; 0.2458 0.8700 0.4212; 0.2508 0.3682 0.4206; 0.2465 0.6107 0.4184; 0.2528 0.1099 0.4157; 0.7609 0.5178 0.3567; 0.7422 0.0168 0.3564; 0.7521 0.2556 0.3523; 0.7462 0.7611 0.3500; 0.2561 0.6386 0.3126; 0.2612 0.1283 0.3048; 0.2773 0.3726 0.3043; 0.2393 0.8646 0.3031"}}, "run_times": ["a crystal's r²SCAN+rVV10 relaxation in VASP, with steps from PET-MAD, 2 runs (12 to 24 atoms): 274 to 554 s each on 16 vCPUs (AMD EPYC).", "a search of the faces with the learned potential PET-MAD, 5 runs (96 to 114 atoms): 209 to 1,254 s each on 16 vCPUs (AMD EPYC, Intel Xeon).", "a film's r²SCAN+rVV10 relaxation in VASP, with steps from PET-MAD, 7 runs (96 to 114 atoms): 639 to 2,754 s each on 32 vCPUs (AMD EPYC, Intel Xeon).", "relaxations with the learned potential PET-MAD, 3 runs (96 to 114 atoms): 45 to 78 s each on 8 vCPUs (AMD EPYC).", "a film's single points in VASP, in r²SCAN+rVV10, r²SCAN, PBEsol and the LDA, with Bader's charges by critic2, 2 runs (96 to 114 atoms): 2,089 to 2,743 s each on 32 vCPUs (AMD EPYC).", "a film's one-shot HSE06 single point in VASP, after one in r²SCAN+rVV10, 2 runs (96 to 114 atoms): 2,988 to 5,401 s each on 32 vCPUs (AMD EPYC).", "a crystal's single points in VASP, in r²SCAN+rVV10, r²SCAN, PBEsol and the LDA, with Bader's charges by critic2, 3 runs (12 to 24 atoms): 179 to 523 s each on 16 vCPUs (AMD EPYC).", "a crystal's one-shot HSE06 single point in VASP, after one in r²SCAN+rVV10, 2 runs (24 atoms): 330 to 852 s each on 16 vCPUs (AMD EPYC).", "a crystal's one-shot HSE06 single point in VASP, after one in r²SCAN+rVV10 (12 atoms): 197 s on 8 vCPUs (AMD EPYC).", "a molecule's r²SCAN+rVV10 relaxation in VASP, and its single points in the other functionals (3 atoms): 457 s on 16 vCPUs (AMD EPYC)."]}